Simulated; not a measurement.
{"material": "amorphous SiO₂/largely crystalline HfO₂ with an oxide layer of 75% B and 25% Sn", "family": "dipole layers between amorphous silica and largely crystalline hafnia", "design": {"dopant": "Sn", "codopant": "B", "share": 75}, "added_cations_1e14_per_cm2": {"B": 5.44, "Sn": 1.81}, "method": "Learned potentials made this structure. NEP89 quenched the two films, and PET-MAD relaxed them, and then, with every mass set to 25 u, melted the middle of the stack at 5000 K, held it at 3200 K for 4.5 ps, cooled it to 1400 K in 9 ps and then to 100 K, and relaxed it. r²SCAN at 500 eV (PAW, Γ point, dipole correction) then relaxed it for up to 12 steps, towards 0.12 eV/Å. Atoms tagged 0 stayed where the potentials put them, and those tagged 2 moved as one body. The undoped stacks' and crystalline oxides' values were calculated beforehand in the DFT code, with the same PAW files. A threshold shift is the vacuum step of a blank, which is the same stack with a layer of HfO₂, less this stack's.", "check_against_measurements": "This method missed its check: for six elements, differences between mean shifts were 0.32 V off, where 0.25 was allowed and predicting no change gives 0.44. That supports a large change's direction, and not its size. The other quantities are unchecked. No measured shift was compared for B. No measured shift was compared for Sn.", "limits": "There is no silicon channel, gate metal or fixed charge, and the layer was put at the interface by hand. The potentials have no explicit long-range electrostatics. PET-MAD's energies favour large dipoles more than r²SCAN's do, so it probably exaggerates differences between layers. The slab's free faces can set its gap. The melt's height is fixed by an assumed volume for each oxide, which the added thickness mostly repeats.", "note": "This is one small glass. Its step scatters from glass to glass by 0.6 to 1.2 V, depending on the layer, so only the mean of many is a prediction. A state's shares are as the DFT code divides it among the atoms, and another division would give other shares.", "zero_of_the_shifts": "The blank only adds HfO₂ to HfO₂, which should shift nothing, yet its vacuum step lies 0.26 ± 0.05 V from that of the stack with no layer, for an unknown cause. So the zero of these shifts is unsure by about that much, and those from the blank were mostly more negative than the measured ones. This layer's mean shift is negative from the blank and positive from the stack with no layer, so the calculation doesn't show which way it moves a threshold.", "threshold_shift_of_all_cells_V": {"mean": -0.013, "standard_error": 0.08, "cells": 111, "mean_from_the_stack_with_no_layer": 0.24}, "r2SCAN": {"vacuum_step_hafnia_less_silica_eV": -1.348, "slab_gap_eV": 3.138, "highest_filled_state_shares": {"Si": 0.01, "O": 0.95, "Hf": 0.03, "Sn": 0.0, "B": 0.01}, "lowest_empty_state_shares": {"Si": 0.01, "O": 0.55, "Hf": 0.04, "Sn": 0.38, "B": 0.02}, "threshold_shift_V": 0.081, "largest_force_left_eV_per_angstrom": 0.585, "dopants": {"B": {"effective_coordination_number": 3.05, "oxygen_bond_angstrom": 1.39, "share_of_its_oxygens_on_Si": 0.25, "share_of_its_oxygens_on_Hf": 0.5}, "Sn": {"effective_coordination_number": 4.07, "oxygen_bond_angstrom": 1.98, "share_of_its_oxygens_on_Si": 0.0, "share_of_its_oxygens_on_Hf": 0.5}}, "Si_O_Si_bridges": 44, "oxygens_on_one_Si": 8, "O_O_bonds": 0}, "structure_from_the_learned_potentials": {"cell_angstrom": [10.5, 10.5, 29.0], "elements": "Si O Si O O O O O O Si O O Si O O O Si O O O Si O O O Si O O O O O Si O Si Si Si Si Si Si O O O O O Si Si O O O Si O O Si O Si Si O O Si O Si O O O O Si O O O O O Si O O O O Hf O O O O Hf O O Hf O Hf Hf O O O O O Hf O Hf O Hf O Hf Hf Hf O Hf O Hf O Hf O Hf O O Hf O O Hf O Hf O O O O O O Hf Hf Hf Hf O O O O Hf O O O O O O O O O Hf O O O O O O O O O O Sn O O B B B Sn O B O B B O", "tags": "110101100111101110000000111110101111000111001001001010011001101110010001122221121222121211112112111212122211222112112211121112211222222211112212111111111111111111111", "positions_angstrom": [[8.163, 5.376, 11.239], [10.323, 2.274, 11.888], [9.562, 9.841, 6.668], [7.057, 0.187, 15.27], [8.583, 8.67, 6.06], [9.509, 4.494, 10.955], [3.082, 1.113, 13.065], [3.155, 3.699, 8.223], [9.185, 4.072, 5.964], [2.876, 4.771, 12.845], [3.408, 0.024, 10.451], [9.168, 0.108, 11.43], [7.902, 7.928, 9.808], [2.905, 9.26, 7.956], [2.958, 7.93, 10.278], [5.552, 3.236, 9.9], [2.541, 9.387, 9.616], [1.441, 1.63, 7.659], [7.373, 2.01, 6.143], [2.531, 6.176, 7.673], [7.741, 3.559, 6.594], [5.068, 5.57, 7.953], [2.299, 7.861, 5.733], [6.284, 1.317, 8.414], [3.656, 10.461, 12.09], [1.22, 3.134, 9.932], [9.411, 8.413, 10.043], [4.232, 4.076, 12.21], [5.282, 10.263, 12.246], [8.574, 0.166, 7.685], [6.098, 8.854, 12.138], [7.752, 3.458, 8.25], [3.434, 7.67, 11.835], [6.9, 2.527, 9.341], [5.136, 4.418, 10.916], [8.833, 1.642, 11.857], [7.122, 0.737, 7.158], [2.515, 6.272, 6.056], [0.587, 4.054, 7.679], [3.001, 9.041, 12.604], [8.278, 2.202, 13.368], [4.016, 5.353, 10.102], [2.121, 0.061, 5.755], [1.067, 1.28, 6.09], [7.337, 9.035, 15.013], [4.037, 5.784, 5.579], [10.129, 0.573, 5.756], [1.009, 9.772, 10.055], [3.575, 5.255, 8.508], [0.416, 9.106, 7.18], [6.658, 4.744, 11.586], [7.108, 8.424, 6.759], [8.554, 6.296, 12.507], [5.492, 5.781, 6.393], [1.964, 9.177, 6.63], [6.968, 8.791, 10.791], [5.06, 7.602, 11.99], [1.657, 3.068, 8.395], [7.347, 8.009, 8.319], [0.383, 3.616, 11.23], [7.861, 6.322, 10.0], [6.373, 9.893, 6.6], [2.852, 6.378, 12.581], [1.455, 4.304, 12.207], [10.231, 9.411, 11.035], [0.985, 2.749, 5.381], [1.237, 5.369, 5.508], [7.833, 2.158, 10.639], [6.233, 7.219, 6.127], [6.572, 4.59, 6.067], [0.334, 4.105, 6.078], [7.045, 8.739, 13.439], [1.713, 10.013, 15.096], [2.288, 8.121, 21.799], [0.525, 3.187, 23.614], [4.037, 7.007, 22.085], [5.783, 5.6, 21.6], [3.927, 1.616, 19.935], [2.316, 1.374, 17.775], [7.541, 0.38, 23.55], [3.836, 2.834, 18.183], [4.033, 3.191, 23.612], [0.532, 0.378, 23.556], [4.031, 1.756, 22.087], [1.404, 9.08, 18.392], [0.537, 7.004, 22.092], [9.088, 5.565, 19.438], [7.529, 3.19, 23.61], [7.139, 4.529, 18.932], [9.192, 1.297, 17.6], [4.04, 7.432, 16.078], [5.774, 1.87, 18.104], [9.279, 4.34, 23.187], [0.202, 8.718, 12.415], [5.759, 5.99, 19.409], [2.275, 0.344, 21.602], [9.078, 0.35, 19.437], [0.508, 1.125, 19.818], [7.636, 2.839, 18.107], [2.279, 4.339, 23.187], [2.384, 0.126, 19.357], [5.781, 2.872, 21.792], [0.174, 8.939, 14.397], [4.029, 5.631, 23.553], [0.527, 1.754, 22.085], [4.043, 8.439, 23.614], [5.738, 0.262, 19.45], [0.528, 6.321, 19.864], [5.782, 4.341, 23.181], [7.537, 8.44, 23.611], [5.788, 8.124, 21.79], [2.802, 1.103, 15.042], [9.506, 3.641, 18.763], [9.28, 5.6, 21.606], [2.419, 5.609, 19.498], [8.83, 8.604, 15.407], [9.29, 9.592, 23.183], [9.29, 8.121, 21.798], [4.346, 4.502, 19.151], [1.984, 3.748, 18.8], [6.245, 8.264, 15.88], [0.542, 8.436, 23.619], [8.957, 6.513, 17.746], [0.556, 2.822, 17.647], [9.155, 1.482, 15.268], [7.532, 1.756, 22.081], [5.79, 9.589, 23.182], [7.557, 6.792, 20.049], [4.173, 9.695, 19.1], [5.784, 0.347, 21.6], [7.528, 5.632, 23.559], [7.537, 7.007, 22.086], [4.034, 0.38, 23.555], [2.278, 2.868, 21.802], [9.286, 0.346, 21.595], [2.273, 5.596, 21.604], [8.231, 5.101, 14.565], [7.695, 1.707, 19.921], [3.966, 6.836, 20.042], [5.237, 4.626, 15.206], [0.531, 5.629, 23.564], [2.288, 9.589, 23.187], [7.46, 9.751, 19.165], [9.279, 2.874, 21.793], [9.732, 0.106, 14.112], [0.45, 4.529, 16.666], [7.804, 2.952, 16.084], [10.054, 6.567, 14.294], [5.712, 1.982, 14.321], [0.499, 2.033, 15.721], [0.774, 7.839, 16.372], [5.655, 6.913, 17.712], [6.767, 3.645, 14.476], [2.914, 4.352, 14.382], [4.598, 0.258, 15.415], [5.766, 0.817, 15.006], [1.507, 8.064, 17.525], [3.312, 6.488, 16.734], [10.061, 6.179, 16.233], [2.408, 6.945, 17.778], [3.847, 4.257, 15.481], [3.649, 2.897, 16.122], [8.912, 5.973, 13.76], [5.34, 7.539, 16.557], [3.356, 5.171, 16.591]]}, "structure_after_r2SCAN": {"cell_angstrom": [10.5, 10.5, 29.0], "elements": "Si O Si O O O O O O Si O O Si O O O Si O O O Si O O O Si O O O O O Si O Si Si Si Si Si Si O O O O O Si Si O O O Si O O Si O Si Si O O Si O Si O O O O Si O O O O O Si O O O O Hf O O O O Hf O O Hf O Hf Hf O O O O O Hf O Hf O Hf O Hf Hf Hf O Hf O Hf O Hf O Hf O O Hf O O Hf O Hf O O O O O O Hf Hf Hf Hf O O O O Hf O O O O O O O O O Hf O O O O O O O O O O Sn O O B B B Sn O B O B B O", "tags": "110101100111101110000000111110101111000111001001001010011001101110010001122221121222121211112112111212122211222112112211121112211222222211112212111111111111111111111", "positions_angstrom": [[8.063, 5.247, 11.224], [10.333, 2.017, 11.588], [9.562, 9.841, 6.668], [7.065, 0.082, 14.869], [8.583, 8.67, 6.06], [9.422, 4.354, 11.04], [3.006, 0.908, 12.964], [3.155, 3.699, 8.223], [9.185, 4.072, 5.964], [2.75, 4.657, 12.802], [3.37, -0.096, 10.391], [9.11, -0.141, 11.228], [7.883, 7.72, 9.771], [2.905, 9.26, 7.956], [2.851, 7.804, 10.148], [5.541, 3.215, 9.878], [2.49, 9.302, 9.561], [1.441, 1.63, 7.659], [7.373, 2.01, 6.143], [2.531, 6.176, 7.673], [7.741, 3.559, 6.594], [5.068, 5.57, 7.953], [2.299, 7.861, 5.733], [6.284, 1.317, 8.414], [3.62, 10.278, 12.008], [1.274, 3.256, 9.938], [9.42, 8.129, 9.922], [4.074, 3.938, 12.146], [5.234, 10.008, 12.172], [8.574, 0.166, 7.685], [5.992, 8.567, 12.086], [7.752, 3.458, 8.25], [3.31, 7.491, 11.686], [6.888, 2.518, 9.31], [5.06, 4.335, 10.927], [8.844, 1.399, 11.662], [7.122, 0.737, 7.158], [2.515, 6.272, 6.056], [0.587, 4.054, 7.679], [2.934, 8.858, 12.483], [8.342, 1.913, 13.164], [4.013, 5.331, 10.102], [2.121, 0.061, 5.755], [1.067, 1.28, 6.09], [7.291, 8.929, 14.881], [4.037, 5.784, 5.579], [10.129, 0.573, 5.756], [0.951, 9.669, 9.949], [3.575, 5.255, 8.508], [0.416, 9.106, 7.18], [6.572, 4.616, 11.665], [7.108, 8.424, 6.759], [8.426, 6.266, 12.432], [5.492, 5.781, 6.393], [1.964, 9.177, 6.63], [6.993, 8.522, 10.838], [4.928, 7.356, 11.836], [1.657, 3.068, 8.395], [7.347, 8.009, 8.319], [0.322, 3.486, 11.219], [7.75, 6.105, 9.919], [6.373, 9.893, 6.6], [2.634, 6.226, 12.395], [1.286, 4.071, 12.379], [10.2, 9.178, 10.883], [0.985, 2.749, 5.381], [1.237, 5.369, 5.508], [7.821, 2.036, 10.543], [6.233, 7.219, 6.127], [6.572, 4.59, 6.067], [0.334, 4.105, 6.078], [6.794, 8.323, 13.462], [1.744, 9.591, 14.973], [2.492, 7.334, 21.163], [0.729, 2.4, 22.978], [4.24, 6.22, 21.449], [5.986, 4.814, 20.964], [4.135, 0.819, 19.365], [2.544, 0.689, 17.204], [7.745, -0.407, 22.915], [4.153, 2.113, 17.718], [4.236, 2.404, 22.976], [0.735, -0.409, 22.92], [4.234, 0.969, 21.451], [0.93, 8.736, 18.086], [0.74, 6.217, 21.456], [9.304, 4.926, 18.816], [7.732, 2.403, 22.974], [7.386, 3.839, 18.504], [9.36, 0.624, 17.081], [4.226, 7.319, 15.867], [6.011, 1.117, 17.592], [9.483, 3.553, 22.551], [0.187, 8.39, 12.2], [5.98, 5.298, 18.82], [2.479, -0.443, 20.966], [9.4, -0.57, 18.772], [0.719, 0.652, 19.207], [7.844, 2.133, 17.748], [2.482, 3.552, 22.551], [2.612, -0.556, 18.827], [5.984, 2.085, 21.156], [0.183, 8.636, 14.166], [4.233, 4.844, 22.917], [0.73, 0.967, 21.449], [4.247, 7.652, 22.978], [6.005, -0.558, 18.822], [0.723, 5.721, 19.277], [5.986, 3.554, 22.545], [7.74, 7.653, 22.976], [5.991, 7.337, 21.154], [2.684, 0.777, 14.929], [9.698, 2.944, 18.341], [9.484, 4.813, 20.97], [2.55, 4.952, 18.69], [8.846, 8.651, 15.134], [9.494, 8.805, 22.547], [9.494, 7.335, 21.162], [4.71, 3.755, 18.496], [2.333, 2.946, 18.536], [6.325, 8.41, 16.063], [0.745, 7.65, 22.983], [9.05, 5.75, 17.062], [0.824, 2.136, 17.492], [9.281, 1.134, 14.932], [7.736, 0.969, 21.445], [5.993, 8.802, 22.546], [7.788, 6.126, 19.429], [4.314, 8.948, 18.575], [5.988, -0.44, 20.964], [7.732, 4.845, 22.923], [7.74, 6.22, 21.45], [4.237, -0.407, 22.919], [2.482, 2.081, 21.166], [9.489, -0.44, 20.959], [2.477, 4.809, 20.968], [8.402, 4.665, 14.224], [7.919, 0.822, 19.346], [4.136, 6.055, 19.391], [5.286, 4.42, 15.048], [0.734, 4.842, 22.928], [2.492, 8.802, 22.551], [7.713, 8.963, 18.533], [9.483, 2.087, 21.158], [10.057, -0.065, 13.713], [1.021, 4.244, 16.902], [7.923, 2.581, 15.776], [10.129, 6.236, 14.051], [5.685, 1.848, 13.974], [0.662, 1.811, 15.458], [0.688, 7.39, 16.058], [5.951, 6.388, 17.218], [6.808, 3.411, 14.289], [2.896, 4.497, 14.386], [4.62, 0.144, 15.174], [5.755, 0.683, 14.666], [1.325, 7.746, 17.217], [3.428, 6.472, 16.552], [10.489, 5.483, 15.849], [2.478, 6.986, 17.494], [3.905, 4.114, 15.347], [3.638, 2.758, 15.849], [8.938, 5.725, 13.557], [5.524, 7.341, 16.369], [3.458, 5.128, 16.597]]}, "run_times": ["melt and quench of 2 cells with the learned potential PET-MAD, 64 runs (165 atoms): 3,891 to 7,274 s each on 4 vCPUs (AMD EPYC).", "r²SCAN relaxation, 127 runs (165 atoms): 132 to 909 s each on 16 vCPUs (AMD EPYC, Intel Xeon).", "HSE06 single point, 4 runs (165 atoms): 714 to 772 s each on 16 vCPUs (Intel Xeon)."]}